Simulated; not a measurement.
{"formula": "Zn2Ge2AsP3", "space_group": "C2", "property": "orbital make-up of the electronic states", "method": {"name": "r²SCAN, with Löwdin's projections of the states", "program": "our DFT code", "known_error": "In our tests on 61 crystals, our DFT code and VASP agreed within 0.05 eV on a centre and 1 point on a share nine times in ten, but another choice of orbitals often changes a share by 10 to 60% of itself, and typically moves a centre by 0.1 eV, or by 0.3 for an early metal's d and 0.7 for a metal's p."}, "notes": ["Our DFT code projects the states on free atoms' orbitals, made orthogonal by Löwdin's method, and our own script averages over energy, so counts and shares are approximate.", "A shell's centre is the mean energy of the middle 80% of its filled states, over all its element's atoms, and its marks are the means around their 10% and 90% points. Its count includes its share of the bonds, so a formally empty shell has one too.", "In our tests against measurement (in arXiv:1505.05245 and arXiv:2007.11150), r²SCAN put the d states of Zn and Cd 1.6 to 3.2 eV too high.", "Energies are from the valence-band top, and states are counted down to −17 eV. A shell may have gaps between its marks, so its centre is a mean and needn't be a level. Weight in a distant band can pull a mark far out, and the centre too.", "The shares of the highest filled and the lowest empty state are means over any states that are degenerate with them. Those within 0.3 eV can differ, since a flatter band nearby can outweigh that state.", "The rest of the states lies in shells that aren't named, such as most elements' outer s, or in no orbital, as between the atoms. Most metals' empty p shells aren't projected on, so their neighbours' counts and shares take in part of that weight.", "The remaining notes are on the crystal's structure and ground state.", "The gap in r²SCAN is typically 20 to 30% too narrow, by our tests."], "structure": {"cell": {"a": 12.141, "b": 5.493, "c": 5.511, "beta": 116.75}, "sites": [["Zn", "4c", 0.1291, 0, 0.87], ["Ge", "4c", 0.1264, 0.5134, 0.3812], ["As", "2a", 0, 0.2565, 0], ["P", "2b", 0, 0.7553, 0.5], ["P", "4c", 0.2501, 0.2593, 0.7442]], "relaxed_in": "r²SCAN", "starting_structure": "a calculated one from the Open Quantum Materials Database"}, "values": {"filled_shells": {"Zn 3d": {"electrons_per_atom": 10.0, "centre_eV": -7.0, "lower_mark_eV": -7.3, "upper_mark_eV": -6.5}, "Ge 4s": {"electrons_per_atom": 1.3, "centre_eV": -9.94, "lower_mark_eV": -13.2, "upper_mark_eV": -5.7}, "Ge 4p": {"electrons_per_atom": 2.4, "centre_eV": null, "lower_mark_eV": null, "upper_mark_eV": -2.1}, "As 4s": {"electrons_per_atom": 1.7, "centre_eV": -10.91, "lower_mark_eV": -13.0, "upper_mark_eV": -4.9}, "As 4p": {"electrons_per_atom": 3.9, "centre_eV": -2.94, "lower_mark_eV": -6.9, "upper_mark_eV": -0.8}, "P 3p": {"electrons_per_atom": 4.0, "centre_eV": -3.3, "lower_mark_eV": -7.2, "upper_mark_eV": -1.0}}, "shares_within_0.3_eV_of_the_valence_band_top_percent": {"P 3p": 61, "As 4p": 24, "Ge 4p": 5, "Zn 3d": 4, "the rest": 6}, "shares_within_0.3_eV_of_the_conduction_band_bottom_percent": {"P 3p": 28, "Ge 4s": 19, "Ge 4p": 18, "As 4p": 10, "As 4s": 2, "Zn 3d": 1, "the rest": 22}, "shares_of_the_highest_filled_state_percent": {"P 3p": 66, "As 4p": 22, "Ge 4p": 4, "Zn 3d": 4, "the rest": 4}, "shares_of_the_lowest_empty_state_percent": {"Ge 4s": 26, "P 3p": 25, "Ge 4p": 10, "As 4p": 8, "As 4s": 6, "Zn 3d": 1, "the rest": 24}}, "ground_state": {"method": "r²SCAN", "program": "our DFT code", "energy_above_hull_meV_per_atom": 4, "magnetic_order": "none"}, "notes_on_the_results": {"notes": ["Part of Ge 4p lies far down, among the s bands, which pull its lower mark down to −11.4 eV, and can pull its centre too, which comes out at −5.28 eV, so neither is given as a value."]}, "run_times": {"this_property": ["Our DFT code, r²SCAN single point with density of states (8 atoms, 5×5×5 k-mesh, 1,584-point k-mesh for the density of states): 40 s on 16 vCPUs (Intel Xeon)."]}}